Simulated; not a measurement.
{"formula": "Bi2ZnSe4", "space_group": "C2/m", "property": "Bader charges", "method": {"name": "r²SCAN+rVV10, with Bader's analysis of the density", "program": "our DFT code", "known_error": "In our tests on over 100 crystals, our DFT code's and VASP's mean charges of an element differed by 0.01 e in the median, and by about 0.3 e at most, in perchlorates, where our DFT code's match a calculation with all the electrons."}, "notes": ["Sites are numbered by element in the order of the structure's list, and are given only where an element's atoms differ by 0.05 e or more.", "A Bader charge is not an oxidation state: in a salt it's usually smaller, and in an alloy it also counts how the atoms share the space.", "Our own script averages the atoms' charges, and gives any maximum of the density on a bond between two like atoms of a non-metal or metalloid to those atoms.", "The values leave out spin–orbit coupling.", "The remaining notes are on the crystal's structure and ground state.", "Without spin–orbit coupling, the gap in r²SCAN+rVV10 of a compound of Pb, Bi or Po can be far wider than the real one, as it is in PbTe and Bi₂Te₃.", "With spin–orbit coupling a gap in r²SCAN+rVV10 is usually too narrow, so it needn't be nearer the real one than the gap without."], "structure": {"cell": {"a": 13.294, "b": 4.125, "c": 14.887, "beta": 116.45}, "sites": [["Bi", "4i", 0.2222, 0, 0.3731], ["Bi", "4i", 0.3516, 0, 0.1385], ["Zn", "2a", 0, 0, 0], ["Zn", "2c", 0, 0, 0.5], ["Se", "4i", 0.014, 0, 0.1675], ["Se", "4i", 0.156, 0, 0.6712], ["Se", "4i", 0.335, 0, 0.9488], ["Se", "4i", 0.4005, 0, 0.5651]], "relaxed_in": "r²SCAN+rVV10", "starting_structure": "a calculated one from the Open Quantum Materials Database"}, "values": {"mean_charges_e": {"Bi": 1.14, "Zn": 0.86, "Se": -0.79}, "charges_of_unlike_sites_e": {"Se1": -0.75, "Se2": -0.78, "Se3": -0.78, "Se4": -0.83}, "mean_basin_volumes_Å3": {"Bi": 24.3, "Zn": 13.1, "Se": 30.2}}, "ground_state": {"method": "r²SCAN+rVV10", "program": "our DFT code", "energy_above_hull_meV_per_atom": 61, "magnetic_order": "none"}, "run_times": {"this_property": ["Our DFT code, r²SCAN+rVV10 single point with Bader charges (14 atoms, 135 k-points): 17 s on 16 vCPUs (AMD EPYC)."]}}